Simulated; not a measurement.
{"formula": "HoPo", "space_group": "Fm-3m", "property": "orbital make-up of the electronic states", "method": {"name": "r²SCAN+rVV10, with Löwdin's projections of the states", "program": "our DFT code", "known_error": "In our tests on 61 crystals, our DFT code and VASP agreed within 0.05 eV on a centre and 1 point on a share nine times in ten, but another choice of orbitals often changes a share by 10 to 60% of itself, and typically moves a centre by 0.1 eV, or by 0.3 for an early metal's d and 0.7 for a metal's p."}, "notes": ["Our DFT code projects the states on free atoms' orbitals, made orthogonal by Löwdin's method, and our own script averages over energy, so counts and shares are approximate.", "A shell's centre is the mean energy of the middle 80% of its filled states, over all its element's atoms, and its marks are the means around their 10% and 90% points. Its count includes its share of the bonds, so a formally empty shell has one too.", "Energies are from the Fermi level, and states are counted down to −17 eV. A shell may have gaps between its marks, so its centre is a mean and needn't be a level. Weight in a distant band can pull a mark far out, and the centre too.", "Densities of states are of both spins, and are converged to about 5%, except beside narrow peaks and in dips. Those at the Fermi level are averaged over about 0.1 eV, so beside a steep edge they take in its tail.", "The rest of the states lies in shells that aren't named, such as most elements' outer s, or in no orbital, as between the atoms. Most metals' empty p shells aren't projected on, so their neighbours' counts and shares take in part of that weight.", "The d shell of Ho is wide enough to take in part of the neighbours' states, so its weight in the filled states and at the Fermi level can be too high.", "These states are calculated without spin–orbit coupling, which would split Po 6p.", "The remaining notes are on the crystal's structure and ground state.", "A real form can lie above another if it is made at high pressure or temperature. DFT can also misrank two forms, as r²SCAN puts rutile above anatase, and hcp Co above bcc.", "One compound that might be among its lowest competing phases, Ho₈Po₃ (structure by analogy, space group C2/m, with 44 atoms in its primitive cell), went uncalculated, so the energy above the hull may be too low.", "Nearly all the compounds of Po from which the hull is built are copies of like elements' compounds, so a missing competing phase is likelier than usual.", "Ho is calculated as trivalent, with its 4f electrons held in the core, so their moment and levels are left out. Its PAW file is pslibrary's, regenerated with an added f projector that was set by agreement with VASP.", "The ground state's values with spin–orbit coupling are our DFT code's without it, plus the changes that VASP finds in r²SCAN, since our DFT code can't add it with our PAW files that hold 4f electrons in the core."], "values": {"filled_shells": {"Ho 5d": {"electrons_per_atom": 2.3, "centre_eV": -3.27, "lower_mark_eV": -9.5, "upper_mark_eV": -0.2}, "Po 6p": {"electrons_per_atom": 4.4, "centre_eV": -4.64, "lower_mark_eV": -6.0, "upper_mark_eV": -3.5}}, "states_at_the_fermi_level_per_eV_per_atom": 0.64, "mean_states_per_eV_per_atom_in_ranges_from_the_fermi_level": {"−1.5 to 0 eV": 0.32, "−0.3 to 0 eV": 0.57, "0 to 0.3 eV": 0.66, "0 to 1.5 eV": 1.09}, "shares_at_the_fermi_level_percent": {"Ho 5d": 81, "Po 6p": 6, "the rest": 12}, "states_at_the_fermi_level_per_eV_per_atom_of_its_element": {"Ho 5d": 1.04, "Po 6p": 0.078}}, "structure": {"cell": {"a": 6.242}, "sites": [["Ho", "4a", 0, 0, 0], ["Po", "4b", 0.5, 0.5, 0.5]], "relaxed_in": "r²SCAN+rVV10", "starting_structure": "a measured one from the Crystallography Open Database"}, "ground_state": {"method": "r²SCAN+rVV10", "program": "our DFT code", "energy_above_hull_meV_per_atom": 81, "magnetic_order_without_4f_moments": "none"}, "notes_on_the_results": {"notes": ["Within 1.5 eV of the Fermi level the density of states, per eV and atom and averaged over about 0.1 eV, is highest (1.88) at +1.35 eV. Within 1.5 eV of the Fermi level it is lowest (0.10) at the lower end of that range.", "The remaining notes are on the crystal's structure and ground state.", "The crystal lies 81 meV per atom above another structure of this formula, one built by analogy with a form of YTe, in space group P-6m2."]}, "run_times": {"this_property": ["Our DFT code, r²SCAN+rVV10 single point with density of states (2 atoms, 10×10×10 k-mesh, 18×18×18 k-mesh for the density of states): 9 s on 4 vCPUs (AMD EPYC)."]}}